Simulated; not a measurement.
{"material": "amorphous SiO₂/largely crystalline HfO₂ with an oxide layer of 75% Ti and 25% Ho", "family": "dipole layers between amorphous silica and largely crystalline hafnia", "design": {"dopant": "Ho", "codopant": "Ti", "share": 75}, "added_cations_1e14_per_cm2": {"Ho": 1.81, "Ti": 5.44}, "method": "Learned potentials made this structure. NEP89 quenched the two films, and PET-MAD relaxed them, and then, with every mass set to 25 u, melted the middle of the stack at 5000 K, held it at 3200 K for 4.5 ps, cooled it to 1400 K in 9 ps and then to 100 K, and relaxed it. r²SCAN in our DFT code at 500 eV (PAW, Γ point, dipole correction) then relaxed it for up to 12 steps, towards 0.12 eV/Å. Atoms tagged 0 stayed where the potentials put them, and those tagged 2 moved as one body. The undoped stacks' and crystalline oxides' values were calculated beforehand in our DFT code, with the same PAW files. A threshold shift is the vacuum step of a blank, which is the same stack with a layer of HfO₂, less this stack's. The learned potential is poor for open 4f shells, so it melted Y in place of Ho, and only the DFT relaxation tells the two apart. There Ho is trivalent, with its 4f electrons held in the core, so their levels are left out of the gap.", "check_against_measurements": "This method missed its check: for six elements, differences between mean shifts were 0.32 V off, where 0.25 was allowed and predicting no change gives 0.44. That supports a large change's direction, and not its size. The other quantities are unchecked. No measured shift was compared for Ho. Measured with Ti alone, in other stacks: about +0.25 V for 1 nm of its oxide (Maeng et al., Applied Physics Letters 96, 082905, 2010).", "limits": "There is no silicon channel, gate metal or fixed charge, and the layer was put at the interface by hand. The potentials have no explicit long-range electrostatics. PET-MAD's energies favour large dipoles more than r²SCAN's do, so it probably exaggerates differences between layers. The slab's free faces can set its gap. The melt's height is fixed by an assumed volume for each oxide, which the added thickness mostly repeats.", "note": "This is one small glass. Its step scatters from glass to glass by 0.6 to 1.2 V, depending on the layer, so only the mean of many is a prediction. A state's shares are as our DFT code divides it among the atoms, and another division would give other shares.", "caution": "Some of these results are doubtful; see the notes after them.", "zero_of_the_shifts": "The blank only adds HfO₂ to HfO₂, which should shift nothing, yet its vacuum step lies 0.26 ± 0.05 V from that of the stack with no layer, for an unknown cause. So the zero of these shifts is unsure by about that much, and those from the blank were mostly more negative than the measured ones. This layer's mean shift is negative from the blank and positive from the stack with no layer, so the calculation doesn't show which way it moves a threshold.", "threshold_shift_of_all_cells_V": {"mean": -0.212, "standard_error": 0.063, "cells": 127, "mean_from_the_stack_with_no_layer": 0.057}, "r2SCAN": {"vacuum_step_hafnia_less_silica_eV": -1.607, "slab_gap_eV": 2.654, "highest_filled_state_shares": {"O": 0.94, "Si": 0.0, "Hf": 0.05, "Ti": 0.01, "Ho": 0.01}, "lowest_empty_state_shares": {"O": 0.21, "Si": 0.0, "Hf": 0.02, "Ti": 0.77, "Ho": 0.0}, "threshold_shift_V": -0.778, "largest_force_left_eV_per_angstrom": 1.296, "dopants": {"Ho": {"effective_coordination_number": 7.04, "oxygen_bond_angstrom": 2.297, "share_of_its_oxygens_on_Si": 0.17, "share_of_its_oxygens_on_Hf": 0.67}, "Ti": {"effective_coordination_number": 4.57, "oxygen_bond_angstrom": 1.88, "share_of_its_oxygens_on_Si": 0.44, "share_of_its_oxygens_on_Hf": 0.52}}, "Si_O_Si_bridges": 40, "oxygens_on_one_Si": 16, "O_O_bonds": 0}, "structure_from_the_learned_potentials": {"cell_angstrom": [10.5, 10.5, 29.0], "elements": "O Si Si Si O O O Si O O O Si Si O Si O Si Si Si O Si O O Si O O O Si Si O O O O O Si O O Si O O Si O O O O Si O O Si O O O O Si O Si O O O Si Si O O Si O O O O O O O O Hf O O Hf O O O O Hf O O Hf Hf O Hf O O O Hf O Hf O O O O O Hf O Hf O O O Hf O O Hf O O Hf Hf O O Hf O O O O Hf Hf O O O O Hf O Hf O O Hf O O O Hf O O O Hf O Hf O O Hf O O O Ti Ti Ti O O O O Ti O O O O O Ho Ho O O Ti Ti O", "tags": "11100011111001000110111001011001110001011000001100101011000001110010000121212211121221122211111221212111221211112122221122111122221211222222112111111111111111111111111", "positions_angstrom": [[2.721, 0.922, 12.607], [5.392, 5.076, 10.83], [6.367, 7.364, 9.228], [1.159, 3.825, 6.051], [6.919, 7.622, 6.066], [6.469, 1.469, 6.288], [1.667, 5.916, 11.084], [0.081, 5.548, 11.325], [6.031, 9.065, 16.025], [5.904, 9.919, 13.286], [2.794, 3.868, 12.363], [8.874, 3.632, 6.376], [10.361, 4.846, 8.551], [9.918, 7.663, 18.472], [3.841, 4.795, 5.854], [1.033, 4.197, 7.637], [7.846, 0.888, 6.965], [8.151, 0.385, 10.16], [4.333, 9.552, 10.161], [4.77, 3.497, 5.455], [5.912, 0.673, 12.148], [9.679, 0.921, 10.04], [1.524, 9.174, 13.253], [8.081, 8.376, 6.95], [1.217, 0.791, 8.287], [10.227, 4.453, 10.126], [1.856, 8.238, 7.468], [0.256, 9.44, 14.251], [0.401, 0.032, 9.468], [8.982, 2.022, 6.669], [10.392, 9.069, 8.92], [6.244, 4.386, 11.998], [5.44, 8.417, 9.989], [4.274, 5.995, 11.659], [2.26, 1.358, 7.185], [3.602, 4.779, 7.454], [3.718, 9.927, 8.678], [5.221, 9.128, 14.588], [2.317, 4.683, 5.262], [7.302, 1.116, 11.38], [10.415, 1.677, 15.345], [7.567, 8.204, 8.51], [1.594, 2.268, 6.036], [10.159, 4.002, 5.424], [4.715, 6.122, 5.533], [6.066, 3.047, 6.338], [6.529, 6.077, 10.194], [5.01, 0.354, 10.82], [0.318, 7.854, 7.944], [0.245, 6.421, 8.717], [1.253, 10.301, 10.794], [8.157, 9.908, 6.409], [0.133, 3.202, 14.776], [4.162, 3.597, 8.396], [1.152, 1.363, 16.372], [2.794, 5.491, 12.146], [7.372, 3.883, 5.814], [3.384, 2.216, 7.997], [7.768, 0.681, 8.551], [3.17, 9.232, 7.302], [5.41, 7.195, 6.543], [4.422, 4.116, 9.911], [7.272, 7.241, 12.755], [2.2, 9.988, 12.039], [5.585, 6.609, 8.058], [2.811, 0.039, 6.408], [3.326, 9.043, 11.335], [9.612, 7.793, 6.823], [8.996, 4.578, 7.699], [4.389, 8.449, 6.611], [5.712, 3.369, 7.91], [9.502, 8.697, 13.576], [4.298, 0.097, 23.309], [10.313, 5.61, 15.821], [5.77, 0.098, 21.924], [3.387, 10.427, 19.621], [3.005, 8.855, 23.682], [8.29, 7.097, 21.73], [6.524, 7.363, 18.223], [8.217, 5.528, 17.898], [0.603, 1.792, 18.435], [8.293, 3.598, 21.731], [7.607, 8.873, 20.074], [4.298, 3.598, 23.312], [6.882, 5.351, 22.216], [1.93, 8.9, 20.067], [6.327, 5.668, 13.51], [5.765, 7.099, 21.922], [0.199, 1.848, 23.732], [0.198, 8.849, 23.735], [3.25, 0.794, 16.262], [7.1, 0.081, 18.107], [8.611, 3.767, 19.562], [10.171, 3.58, 18.054], [1.962, 5.299, 19.96], [3.044, 0.099, 21.724], [5.446, 8.847, 23.737], [10.105, 10.421, 18.511], [9.55, 3.598, 23.312], [4.51, 8.711, 19.36], [1.631, 5.352, 22.21], [1.857, 1.927, 20.03], [2.18, 0.042, 18.005], [10.474, 0.547, 14.197], [1.635, 1.85, 22.209], [0.514, 7.101, 21.919], [7.219, 3.336, 17.953], [6.885, 1.848, 22.217], [4.386, 1.743, 19.782], [9.597, 1.959, 19.84], [6.101, 5.311, 18.196], [8.324, 6.965, 19.517], [5.77, 3.599, 21.925], [9.675, 5.425, 19.98], [1.634, 8.85, 22.208], [0.519, 0.1, 21.919], [0.196, 5.35, 23.735], [5.443, 5.349, 23.738], [2.366, 4.964, 15.809], [3.321, 3.658, 19.665], [9.548, 7.099, 23.312], [8.296, 0.092, 21.732], [2.426, 3.267, 17.836], [3.838, 9.923, 15.004], [3.043, 2.484, 14.983], [8.429, 0.235, 19.656], [3.042, 3.6, 21.728], [9.552, 0.096, 23.311], [8.256, 5.351, 23.686], [8.259, 1.85, 23.687], [0.798, 8.922, 17.775], [3.002, 5.354, 23.681], [7.082, 1.805, 20.072], [7.046, 5.263, 20.095], [6.883, 8.849, 22.215], [3.038, 7.108, 21.726], [0.517, 3.601, 21.92], [3.006, 1.851, 23.681], [4.295, 7.1, 23.31], [5.446, 1.848, 23.738], [3.18, 7.133, 19.624], [2.346, 6.134, 13.61], [8.256, 8.848, 23.688], [5.834, 1.806, 18.337], [0.599, 8.999, 15.793], [9.08, 1.78, 16.206], [5.247, 1.924, 12.935], [3.513, 2.418, 13.211], [3.718, 6.1, 15.005], [5.968, 9.105, 17.858], [4.897, 7.506, 14.332], [4.613, 0.076, 17.797], [4.474, 5.631, 19.55], [4.798, 2.131, 16.484], [0.796, 4.915, 14.54], [9.651, 6.867, 11.223], [10.475, 5.021, 12.855], [8.179, 9.367, 10.786], [4.66, 5.516, 16.658], [4.82, 3.663, 18.28], [8.684, 3.968, 16.213], [0.476, 5.636, 18.135], [2.084, 7.291, 17.919], [7.363, 4.872, 14.844], [3.732, 3.764, 16.556], [8.643, 8.11, 12.071], [4.557, 4.785, 14.249]]}, "structure_after_r2SCAN": {"cell_angstrom": [10.5, 10.5, 29.0], "elements": "O Si Si Si O O O Si O O O Si Si O Si O Si Si Si O Si O O Si O O O Si Si O O O O O Si O O Si O O Si O O O O Si O O Si O O O O Si O Si O O O Si Si O O Si O O O O O O O O Hf O O Hf O O O O Hf O O Hf Hf O Hf O O O Hf O Hf O O O O O Hf O Hf O O O Hf O O Hf O O Hf Hf O O Hf O O O O Hf Hf O O O O Hf O Hf O O Hf O O O Hf O O O Hf O Hf O O Hf O O O Ti Ti Ti O O O O Ti O O O O O Ho Ho O O Ti Ti O", "tags": "11100011111001000110111001011001110001011000001100101011000001110010000121212211121221122211111221212111221211112122221122111122221211222222112111111111111111111111111", "positions_angstrom": [[2.646, 1.148, 12.328], [5.339, 5.2, 10.896], [6.39, 7.34, 9.224], [1.159, 3.825, 6.051], [6.919, 7.622, 6.066], [6.469, 1.469, 6.288], [1.593, 6.288, 11.022], [0.043, 5.737, 11.163], [6.272, 9.18, 15.596], [5.995, 10.04, 13.002], [2.682, 4.21, 12.268], [8.874, 3.632, 6.376], [10.361, 4.846, 8.551], [10.403, 7.81, 18.076], [3.841, 4.795, 5.854], [1.033, 4.197, 7.637], [7.846, 0.888, 6.965], [8.196, 0.476, 10.133], [4.455, 9.614, 10.096], [4.77, 3.497, 5.455], [5.988, 0.823, 11.937], [9.736, 0.954, 10.022], [1.693, 9.281, 13.159], [8.081, 8.376, 6.95], [1.217, 0.791, 8.287], [10.298, 4.472, 10.119], [1.856, 8.238, 7.468], [0.328, 9.524, 14.003], [0.413, 0.018, 9.442], [8.982, 2.022, 6.669], [10.392, 9.069, 8.92], [6.01, 4.662, 12.264], [5.478, 8.404, 9.98], [4.202, 6.249, 11.506], [2.26, 1.358, 7.185], [3.602, 4.779, 7.454], [3.718, 9.927, 8.678], [5.302, 9.25, 14.282], [2.317, 4.683, 5.262], [7.41, 1.322, 11.301], [10.522, 1.758, 14.926], [7.567, 8.204, 8.51], [1.594, 2.268, 6.036], [10.159, 4.002, 5.424], [4.715, 6.122, 5.533], [6.066, 3.047, 6.338], [6.558, 6.06, 10.206], [5.201, 0.462, 10.55], [0.318, 7.854, 7.944], [0.245, 6.421, 8.717], [1.3, 10.186, 10.705], [8.157, 9.908, 6.409], [0.266, 3.278, 14.359], [4.162, 3.597, 8.396], [1.33, 1.419, 15.851], [2.738, 5.842, 12.066], [7.372, 3.883, 5.814], [3.384, 2.216, 7.997], [7.768, 0.681, 8.551], [3.17, 9.232, 7.302], [5.41, 7.195, 6.543], [4.458, 4.142, 9.938], [7.238, 7.336, 12.834], [2.29, 10.11, 11.933], [5.585, 6.609, 8.058], [2.811, 0.039, 6.408], [3.526, 9.244, 11.368], [9.612, 7.793, 6.823], [8.996, 4.578, 7.699], [4.389, 8.449, 6.611], [5.712, 3.369, 7.91], [9.639, 8.675, 13.337], [4.707, 0.264, 22.688], [10.397, 5.776, 15.329], [6.18, 0.265, 21.303], [3.828, 10.617, 19.043], [3.415, 9.022, 23.06], [8.7, 7.264, 21.108], [7.009, 7.521, 17.643], [8.764, 5.687, 17.39], [0.995, 1.97, 17.898], [8.703, 3.764, 21.109], [7.924, 9.063, 19.444], [4.708, 3.765, 22.69], [7.292, 5.518, 21.594], [2.37, 8.986, 19.398], [6.076, 6.016, 13.743], [6.175, 7.266, 21.3], [0.608, 2.014, 23.111], [0.608, 9.016, 23.113], [3.517, 1.107, 15.866], [7.49, 0.283, 17.5], [9.054, 3.972, 19.009], [10.568, 3.737, 17.431], [2.378, 5.471, 19.21], [3.454, 0.266, 21.102], [5.855, 9.014, 23.116], [10.504, 10.594, 18.029], [9.96, 3.764, 22.691], [4.931, 8.853, 18.745], [2.041, 5.519, 21.588], [2.28, 2.091, 19.475], [2.548, 0.258, 17.522], [10.439, 0.602, 13.805], [2.045, 2.017, 21.587], [0.924, 7.268, 21.298], [7.642, 3.534, 17.459], [7.295, 2.015, 21.596], [4.83, 1.978, 19.203], [9.997, 2.145, 19.289], [6.574, 5.512, 17.496], [8.741, 7.127, 18.969], [6.18, 3.766, 21.303], [10.135, 5.574, 19.462], [2.044, 9.017, 21.586], [0.929, 0.267, 21.297], [0.606, 5.516, 23.113], [5.853, 5.516, 23.116], [2.308, 5.133, 15.796], [3.762, 3.803, 19.037], [9.957, 7.266, 22.69], [8.706, 0.259, 21.11], [2.954, 3.08, 17.23], [3.98, 10.108, 14.7], [3.188, 2.727, 14.576], [8.805, 0.432, 19.056], [3.452, 3.767, 21.106], [9.962, 0.263, 22.689], [8.666, 5.518, 23.064], [8.668, 2.017, 23.065], [1.215, 9.103, 17.406], [3.412, 5.521, 23.059], [7.462, 1.96, 19.475], [7.483, 5.447, 19.481], [7.293, 9.016, 21.593], [3.448, 7.275, 21.104], [0.927, 3.768, 21.298], [3.416, 2.018, 23.059], [4.704, 7.267, 22.688], [5.856, 2.015, 23.116], [3.66, 7.175, 18.941], [2.343, 6.411, 13.569], [8.666, 9.015, 23.066], [6.246, 2.016, 17.724], [0.671, 9.108, 15.52], [9.201, 1.938, 15.795], [5.221, 2.063, 12.635], [3.506, 2.64, 12.814], [3.404, 6.571, 15.366], [6.387, 9.268, 17.411], [4.852, 7.644, 14.152], [5.0, 0.334, 17.286], [4.933, 5.692, 19.146], [5.204, 2.346, 15.807], [0.946, 5.01, 14.178], [9.447, 6.916, 10.994], [10.429, 5.206, 12.673], [8.121, 9.477, 10.776], [4.633, 6.097, 16.591], [5.238, 3.902, 17.57], [8.909, 4.124, 15.729], [0.783, 5.8, 17.492], [2.595, 7.48, 17.063], [7.073, 5.233, 15.254], [4.176, 3.967, 15.914], [8.574, 8.155, 11.981], [4.37, 5.073, 14.472]]}, "notes_on_the_results": {"known_limit": "Where our DFT code holds a lanthanide's 4f shell in the core, it uses pslibrary's PAW files with an added f projector. That projector was set by agreement with VASP, so a repeat in VASP isn't wholly independent. "}, "run_times": ["melt and quench of 2 cells with the learned potential PET-MAD, 64 runs (167 atoms): 1,998 to 6,622 s each on 4 vCPUs (AMD EPYC, Intel Xeon).", "r²SCAN relaxation in our DFT code, 128 runs (167 atoms): 124 to 1,223 s each on 16 vCPUs (AMD EPYC, Intel Xeon).", "HSE06 single point in our DFT code, 4 runs (167 atoms): 518 to 1,206 s each on 16 vCPUs (AMD EPYC, Intel Xeon)."]}